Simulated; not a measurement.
{"formula": "CuCrP2S6", "space_group": "P2_1/c", "property": "phonon spectrum", "method": {"name": "harmonic phonons by finite displacements in r²SCAN+rVV10", "program": "The DFT code for the forces and phonopy 4.13 for the interpolation, with our own scripts for the force constants and sums", "known_error": "In our tests of r²SCAN on magnetic insulators, mostly with a U, the highest optical frequency at Γ, without any longitudinal shift, was typically 1% from the measured one and at worst 35% (17 crystals), and the entropy, which lacks the spins' part, up to 22% too low (4)."}, "notes": ["The force constants are from frozen waves at 8 distinct wavevectors, on a superlattice that is at least 11 Å across.", "The LO–TO splitting is from Born charges and ε∞ found by perturbation theory with PBEsol+U, on the crystal as relaxed in PBEsol+U, with a U of 2.8 eV on Cr, so the longitudinal modes and the highest frequency are less sure than the rest.", "The optical frequencies at Γ are without the shift of the longitudinal modes.", "The sums over the modes are given whether or not the crystal survives to each temperature, and leave out anharmonicity, thermal expansion and the spins' part.", "An instability between the calculated wavevectors could be missed, as could a weak one to a uniform strain.", "The Debye temperature is that of a Debye spectrum with the same mean frequency, and can lie far from the usual one, which rests on the sound waves.", "The dispersion's lines are in the reciprocal axes of the conventional cell, and run from Γ up to the wave that doubles the primitive cell. A point with * is interpolated, which is least sure for the lowest branches, and can make a real mode imaginary. At ζ = 0 the longitudinal modes have their shift for that direction. Only the lowest and the highest modes are listed, and … stands for the rest.", "Wavevectors q are in the reciprocal axes of the conventional cell.", "The remaining notes are on the crystal's structure and ground state.", "A measured crystal that otherwise matches it is reported with a distortion to a lower symmetry, which the calculated one lacks.", "Without a U, the gap in r²SCAN+rVV10 of a compound with moments on an open d shell can be several times too narrow.", "r²SCAN+rVV10 can choose the wrong magnetic order, or give one to a crystal that really has none."], "caution": "Some of these results are doubtful; see the notes after them.", "values": {"has_imaginary_modes": false, "highest_frequency_cm-1": 619, "optical_frequencies_at_gamma_cm-1": [28, 29, 43, 48, 50, 55, 70, 78, 86, 86, 89, 89, 90, 96, 99, 108, 110, 114, 117, 122, 126, 136, 138, 143, 143, 145, 146, 151, 151, 151, 154, 164, 167, 168, 169, 176, 177, 190, 191, 194, 196, 198, 200, 201, 202, 219, 220, 221, 221, 224, 227, 229, 233, 237, 239, 239, 244, 247, 248, 249, 250, 257, 258, 261, 262, 273, 273, 274, 275, 284, 285, 297, 299, 302, 308, 326, 326, 326, 326, 341, 341, 342, 342, 344, 345, 345, 349, 349, 352, 375, 375, 376, 376, 431, 434, 437, 437, 513, 515, 519, 522, 535, 536, 537, 537, 568, 570, 574, 577, 589, 589, 590, 590, 596, 599, 608, 612], "highest_longitudinal_frequency_at_gamma_cm-1": 614, "frequencies_at_zone_boundary_cm-1": {"q = (0, 0, 1/2)": [19, 19, 21, 21, 36, 36, 49, 49, 64, 64, 78, 78, 87, 87, 90, 90, 98, 98, 108, 108, 116, 116, 125, 125, 137, 137, 143, 143, 146, 146, 151, 151, 153, 153, 167, 167, 168, 168, 176, 176, 190, 190, 196, 196, 199, 199, 201, 201, 220, 220, 221, 221, 227, 227, 229, 229, 238, 238, 242, 242, 248, 248, 249, 249, 259, 259, 260, 260, 273, 273, 275, 275, 284, 284, 298, 298, 305, 305, 326, 326, 326, 326, 341, 341, 342, 342, 345, 345, 349, 349, 351, 351, 375, 375, 376, 376, 434, 434, 437, 437, 514, 514, 521, 521, 536, 536, 537, 537, 569, 569, 576, 576, 589, 589, 590, 590, 597, 597, 610, 610], "q = (0, 1/2, 0)": [35, 35, 44, 44, 56, 56, 58, 58, 63, 63, 76, 76, 93, 93, 95, 95, 107, 107, 108, 108, 119, 119, 122, 122, 131, 131, 134, 134, 139, 139, 140, 140, 158, 158, 160, 160, 178, 178, 179, 179, 192, 192, 195, 195, 198, 198, 199, 199, 220, 220, 221, 221, 227, 227, 229, 229, 235, 235, 239, 239, 248, 248, 249, 249, 262, 262, 262, 262, 270, 270, 271, 271, 295, 295, 297, 297, 318, 318, 320, 320, 328, 328, 332, 332, 343, 343, 344, 344, 347, 347, 348, 348, 376, 376, 377, 377, 434, 434, 436, 436, 517, 517, 519, 519, 537, 537, 539, 539, 572, 572, 576, 576, 589, 589, 590, 590, 604, 604, 609, 609], "q = (0, 1/2, 1/2)": [41, 41, 42, 42, 60, 60, 61, 61, 65, 65, 67, 67, 94, 94, 95, 95, 107, 107, 108, 108, 120, 120, 121, 121, 131, 131, 133, 133, 139, 139, 141, 141, 158, 158, 160, 160, 178, 178, 179, 179, 192, 192, 195, 195, 198, 198, 199, 199, 220, 220, 221, 221, 228, 228, 229, 229, 237, 237, 237, 237, 248, 248, 248, 248, 262, 262, 262, 262, 271, 271, 271, 271, 295, 295, 297, 297, 319, 319, 320, 320, 330, 330, 331, 331, 343, 343, 343, 343, 347, 347, 348, 348, 376, 376, 376, 376, 435, 435, 435, 435, 517, 517, 519, 519, 537, 537, 538, 538, 573, 573, 574, 574, 589, 589, 590, 590, 605, 605, 606, 606], "q = (1/2, 0, 0)": [47, 48, 48, 50, 72, 76, 79, 79, 84, 86, 94, 95, 102, 102, 106, 106, 108, 110, 113, 115, 119, 120, 128, 130, 133, 137, 138, 139, 139, 140, 148, 150, 153, 155, 160, 162, 168, 169, 170, 172, 177, 178, 187, 188, 192, 194, 198, 200, 220, 221, 221, 225, 228, 228, 230, 234, 237, 237, 239, 241, 244, 247, 254, 256, 261, 261, 268, 270, 272, 274, 274, 277, 292, 295, 299, 301, 308, 309, 316, 318, 326, 327, 330, 330, 333, 333, 338, 338, 344, 345, 350, 351, 374, 374, 375, 376, 436, 437, 439, 440, 515, 518, 524, 526, 538, 539, 550, 551, 571, 571, 572, 574, 591, 593, 594, 594, 601, 603, 618, 619], "q = (1/2, 0, 1/2)": [47, 47, 49, 49, 72, 72, 80, 80, 85, 85, 95, 95, 101, 101, 106, 106, 110, 110, 114, 114, 119, 119, 129, 129, 135, 135, 138, 138, 139, 139, 149, 149, 153, 153, 161, 161, 169, 169, 172, 172, 177, 177, 188, 188, 194, 194, 200, 200, 221, 221, 224, 224, 229, 229, 231, 231, 237, 237, 240, 240, 245, 245, 255, 255, 261, 261, 269, 269, 273, 273, 276, 276, 293, 293, 300, 300, 308, 308, 317, 317, 326, 326, 330, 330, 333, 333, 338, 338, 344, 344, 350, 350, 374, 374, 376, 376, 437, 437, 440, 440, 517, 517, 525, 525, 538, 538, 551, 551, 570, 570, 574, 574, 592, 592, 594, 594, 602, 602, 619, 619], "q = (1/2, 1/2, 0)": [48, 48, 49, 49, 74, 74, 78, 78, 92, 92, 94, 94, 105, 105, 106, 106, 112, 112, 113, 113, 123, 123, 124, 124, 133, 133, 134, 134, 149, 149, 150, 150, 164, 164, 166, 166, 168, 168, 168, 168, 177, 177, 178, 178, 194, 194, 195, 195, 228, 228, 229, 229, 232, 232, 233, 233, 237, 237, 240, 240, 241, 241, 243, 243, 261, 261, 263, 263, 272, 272, 277, 277, 294, 294, 299, 299, 313, 313, 315, 315, 327, 327, 327, 327, 335, 335, 336, 336, 347, 347, 347, 347, 375, 375, 376, 376, 437, 437, 438, 438, 519, 519, 522, 522, 543, 543, 544, 544, 571, 571, 573, 573, 592, 592, 594, 594, 610, 610, 612, 612], "q = (1/2, 1/2, 1/2)": [48, 48, 48, 48, 76, 76, 76, 76, 93, 93, 94, 94, 105, 105, 106, 106, 112, 112, 113, 113, 123, 123, 124, 124, 133, 133, 134, 134, 149, 149, 150, 150, 162, 162, 167, 167, 168, 168, 170, 170, 175, 175, 179, 179, 195, 195, 195, 195, 229, 229, 229, 229, 232, 232, 233, 233, 236, 236, 240, 240, 241, 241, 243, 243, 262, 262, 262, 262, 272, 272, 277, 277, 295, 295, 298, 298, 314, 314, 315, 315, 327, 327, 327, 327, 335, 335, 335, 335, 347, 347, 347, 347, 375, 375, 377, 377, 437, 437, 438, 438, 519, 519, 522, 522, 543, 543, 544, 544, 570, 570, 574, 574, 592, 592, 593, 593, 609, 609, 612, 612]}, "dispersion_cm-1": {"(ζ, 0, 0)": {"ζ = 0": [0, 0, 0, 28, 29, 43, 48, 50, 55, 70, 78, 86, 86, 89, 89, 90, 96, "…", 591, 596, 599, 612, 614], "ζ = 1/4*": [31, 43, 49, 50, 51, 56, 60, 74, 81, 82, 85, 90, 93, 94, 98, "…", 592, 599, 601, 615, 616], "ζ = 1/2": [47, 48, 48, 50, 72, 76, 79, 79, 84, 86, 94, 95, 102, 102, 106, "…", 594, 601, 603, 618, 619]}, "(0, ζ, 0)": {"ζ = 0": [0, 0, 0, 28, 29, 43, 48, 50, 55, 70, 78, 86, 86, 89, 89, 90, 96, "…", 591, 599, 604, 608, 612], "ζ = 1/4*": [16, 30, 41, 43, 46, 48, 51, 55, 58, 66, 75, 77, 81, 85, 97, "…", 590, 600, 605, 607, 611], "ζ = 1/2": [35, 35, 44, 44, 56, 56, 58, 58, 63, 63, 76, 76, 93, 93, 95, 95, 107, 107, 108, 108, 119, 119, 122, 122, 131, 131, 134, 134, 139, 139, "…", 575, 575, 589, 589, 590, 590, 604, 604, 609, 609]}, "(0, 0, ζ)": {"ζ = 0": [0, 0, 0, 28, 29, 43, 48, 50, 56, 70, 78, 86, 86, 89, 89, 90, 96, "…", 591, 596, 599, 608, 612], "ζ = 1/4*": [11, 11, 22, 26, 27, 42, 49, 50, 58, 72, 73, 84, 86, 88, 89, "…", 590, 596, 598, 609, 612], "ζ = 1/2": [19, 19, 21, 21, 36, 36, 49, 49, 64, 64, 78, 78, 87, 87, 90, 90, 98, 98, 108, 108, 116, 116, 125, 125, 137, 137, 143, 143, 146, 146, "…", 576, 576, 589, 589, 590, 590, 597, 597, 610, 610]}}, "density_of_states": {"bin_width_cm-1": 40, "percent_of_modes": [1, 7, 9, 11, 11, 10, 11, 6, 11, 3, 3, 0, 2, 5, 7, 3]}, "mean_frequency_cm-1": 275, "mean_frequency_by_element_cm-1": {"Cu": 130, "Cr": 221, "P": 409, "S": 264}, "debye_temperature_of_the_mean_frequency_K": 528, "widest_gap_cm-1": 73, "branch_groups": [{"branches": 48, "range_cm-1": [0, 203], "kinetic_energy_percent": {"S": 57, "Cu": 20, "Cr": 12, "P": 11}}, {"branches": 44, "range_cm-1": [218, 354], "kinetic_energy_percent": {"S": 72, "Cr": 13}}, {"branches": 4, "range_cm-1": [373, 378], "kinetic_energy_percent": {"S": 87, "P": 11}}, {"branches": 4, "range_cm-1": [431, 440], "kinetic_energy_percent": {"S": 72, "P": 26}}, {"branches": 4, "range_cm-1": [513, 526], "kinetic_energy_percent": {"P": 63, "S": 37}}, {"branches": 4, "range_cm-1": [535, 551], "kinetic_energy_percent": {"P": 64, "S": 36}}, {"branches": 4, "range_cm-1": [568, 578], "kinetic_energy_percent": {"P": 68, "S": 32}}, {"branches": 8, "range_cm-1": [589, 619], "kinetic_energy_percent": {"P": 67, "S": 33}}], "zero_point_energy_meV_per_atom": 51.2, "vibrational_free_energy_meV_per_atom": {"50 K": 51, "100 K": 48, "200 K": 36, "298 K": 14, "600 K": -91, "1000 K": -288}, "vibrational_entropy_J_per_K_mol_atoms": {"50 K": 2.3, "100 K": 7.3, "200 K": 17.2, "298 K": 25.0, "600 K": 40.8, "1000 K": 53.2}, "isochoric_heat_capacity_J_per_K_mol_atoms": {"50 K": 4.4, "100 K": 10.6, "200 K": 17.9, "298 K": 21.0, "600 K": 23.8, "1000 K": 24.5}, "isochoric_specific_heat_at_298_K_J_per_g_K": 0.568, "mean_on_site_force_constant_N_per_m": {"Cu": 98, "Cr": 173, "P": 370, "S": 167}, "rms_displacement_along_one_axis_at_298_K_Å": {"Cu": 0.153, "Cr": 0.088, "P": 0.088, "S": 0.101}, "rms_displacement_along_one_axis_at_0_K_Å": {"Cu": 0.057, "Cr": 0.044, "P": 0.046, "S": 0.053}, "rms_displacement_by_axis_at_298_K_Å": {"Cu": {"a": 0.098, "b": 0.097, "c": 0.218}, "Cr": {"a": 0.079, "b": 0.079, "c": 0.102}, "P": {"a": 0.08, "b": 0.08, "c": 0.1}, "S": {"a": 0.092, "b": 0.093, "c": 0.116}}}, "structure": {"cell": {"a": 5.936, "b": 10.295, "c": 13.448, "beta": 106.64}, "sites": [["Cu", "4e", 0.1789, 0.2482, 0.1393], ["Cr", "4e", 0.2514, 0.5851, 0.7492], ["P", "4e", 0.2057, 0.5858, 0.1677], ["P", "4e", 0.3115, 0.5786, 0.3359], ["S", "4e", 0.0034, 0.5604, 0.3777], ["S", "4e", 0.0225, 0.5711, 0.8745], ["S", "4e", 0.0228, 0.7477, 0.6298], ["S", "4e", 0.4667, 0.7418, 0.8802], ["S", "4e", 0.4856, 0.5807, 0.6267], ["S", "4e", 0.4903, 0.0719, 0.3695]], "relaxed_in": "r²SCAN+rVV10", "starting_structure": "a measured one from the Crystallography Open Database"}, "ground_state": {"method": "r²SCAN+rVV10", "program": "dft", "energy_above_hull_meV_per_atom": 0, "magnetic_order": "antiferromagnetic", "kind_of_order_is_decided_in_this_method": false}, "notes_on_the_results": {"notes": ["The zone's boundary is listed only where a wave doubles the cell. The softest mode there has 51% of its kinetic energy on S, 18% on Cu, 16% on P and 14% on Cr.", "The displacements are rough, since they rest on long waves that slide layers, chains or molecules past one another.", "The forces are those of its calculated antiferromagnetic order at 0 K.", "The remaining notes are on the crystal's structure and ground state.", "The crystal's relaxation began in space group Pc with 40 atoms in the primitive cell, and ended within 0.03 Å of the higher symmetry of space group P2_1/c.", "The magnetic order is undecided, since the lowest states are too close to rank with confidence.", "The gap depends on the order: in r²SCAN+rVV10 and on the same k-points, another state, with a net moment of 3.0 μB per formula unit, has a gap that is 0.08 eV narrower."]}, "run_times": {"this_property": ["r²SCAN+rVV10 single point, 272 runs (spin-polarised): from 28 s (40 atoms, 32 k-points) to 5.2 min (80 atoms, 16 k-points) on 16 vCPUs, summing to 11 h.", "PBEsol+U single point (40 atoms, 16 k-points, spin-polarised): 14 s on 16 vCPUs (AMD EPYC).", "PBEsol+U relaxation (40 atoms, 16 k-points, spin-polarised, 9 steps): 7 s on one H100 GPU.", "PBEsol+U relaxation (40 atoms, 48 k-points, spin-polarised, 2 steps): 71 s on 16 vCPUs (AMD EPYC).", "PBEsol+U single point with band energies, 2 runs (40 atoms, 48 k-points, spin-polarised): 6 s (bands at 32 k-points) and 6 s (bands at 62 k-points) on one H100 GPU.", "PBEsol+U single point with band energies (40 atoms, 48 k-points, bands at 20 k-points, spin-polarised): 2.4 min on 4 vCPUs (Intel Xeon 6975P-C).", "PBEsol+U DFPT permittivity and Born charges with their ground state (40 atoms, 36 k-points, further k-points of its own for the field's response, spin-polarised): 11 min on 16 vCPUs (Intel Xeon).", "phonopy, phonon spectrum and thermal properties from given force constants (40 atoms): 26 s on 4 vCPUs (Intel Xeon).", "phonopy, phonon density of states from given force constants (40 atoms): 3 s on 4 vCPUs (Intel Xeon).", "phonopy, phonon dispersion from given force constants (40 atoms): 2 s on 4 vCPUs (Intel Xeon).", "Together these used 174 vCPU-hours and 19 s of an H100."]}}